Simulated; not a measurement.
{"formula": "CaGdGa3O7", "space_group": "Cmm2", "property": "electric field gradients and quadrupole couplings", "method": {"name": "r²SCAN", "program": "dft", "known_error": "In our tests on 74 crystals, none a known magnet or with a U, 83 quadrupole couplings lay typically 10% from the measured ones, but small ones can be far off, and in four salts with nearly degenerate d orbitals Fe's Mössbauer splittings were mostly 1.6 to 3 times too large."}, "notes": ["The gradients are for atoms at rest. Vzz is the tensor's principal value of largest size. A coupling is the size of eQVzz/h, for the isotope's tabulated quadrupole moment Q (Stone, IAEA, INDC(NDS)-0833, 2021). A site's number counts its element's sites in the structure's order.", "Spin–orbit coupling is left out, which can move the gradients at and beside Gd. In our tests it moved some heavy elements' by next to nothing, and Bi's in Bi₂Se₃ by over half.", "The gradient at Gd is less sure than the known error says: in our tests on three metals, Gd's was 0.4 to 1.6 times the measured one.", "The gradients are those of the magnetic state, whose order, uneven filling of the orbitals or slight distortion can give a site a gradient or an asymmetry that the structure's symmetry forbids. Where it makes a site's atoms differ, the largest is given. An NQR line leaves out the hyperfine field of that order, which would split it.", "The remaining notes are on the crystal's structure and ground state.", "The gap in r²SCAN is typically 20 to 30% too narrow, by our tests.", "r²SCAN can choose the wrong magnetic order, or give one to a crystal that really has none."], "caution": "Some of these results are doubtful; see the notes after them.", "values": {"sites": {"Ca": {"Vzz_1e21_V_per_m2": -4.03, "asymmetry": 0.43, "isotope": "43Ca", "quadrupole_coupling_size_MHz": 3.97, "highest_NQR_line_MHz": 0.835}, "Gd": {"Vzz_1e21_V_per_m2": -24.4, "asymmetry": 0.02, "isotope": "155Gd", "quadrupole_coupling_size_MHz": 750, "highest_NQR_line_MHz": 375}, "Ga1": {"Vzz_1e21_V_per_m2": 2.64, "asymmetry": 0.11, "Vzz_axis": "at 70° to its shortest bond (to O)", "isotope": "69Ga", "quadrupole_coupling_size_MHz": 10.9, "highest_NQR_line_MHz": 5.46}, "Ga2": {"Vzz_1e21_V_per_m2": -6.98, "asymmetry": 0.44, "Vzz_axis": "along c (towards a neighbouring O)", "isotope": "69Ga", "quadrupole_coupling_size_MHz": 28.8, "highest_NQR_line_MHz": 14.9}, "Ga3": {"Vzz_1e21_V_per_m2": -7.27, "asymmetry": 0.42, "Vzz_axis": "towards a neighbouring O", "isotope": "69Ga", "quadrupole_coupling_size_MHz": 30.0, "highest_NQR_line_MHz": 15.5}, "O1": {"Vzz_1e21_V_per_m2": 4.37, "asymmetry": 0.89, "isotope": "17O", "quadrupole_coupling_size_MHz": 2.71, "highest_NQR_line_MHz": 0.729}, "O2": {"Vzz_1e21_V_per_m2": -3.14, "asymmetry": 0.63, "isotope": "17O", "quadrupole_coupling_size_MHz": 1.94, "highest_NQR_line_MHz": 0.547}, "O3": {"Vzz_1e21_V_per_m2": 6.29, "asymmetry": 0.35, "isotope": "17O", "quadrupole_coupling_size_MHz": 3.89, "highest_NQR_line_MHz": 1.14}, "O4": {"Vzz_1e21_V_per_m2": 6.6, "asymmetry": 0.03, "isotope": "17O", "quadrupole_coupling_size_MHz": 4.08, "highest_NQR_line_MHz": 1.23}, "O5": {"Vzz_1e21_V_per_m2": -4.49, "asymmetry": 0.49, "isotope": "17O", "quadrupole_coupling_size_MHz": 2.78, "highest_NQR_line_MHz": 0.799}, "O6": {"Vzz_1e21_V_per_m2": -4.59, "asymmetry": 0.49, "isotope": "17O", "quadrupole_coupling_size_MHz": 2.84, "highest_NQR_line_MHz": 0.818}}}, "structure": {"cell": {"a": 11.125, "b": 11.11, "c": 5.194}, "sites": [["Ca", "4e", 0, 0.1596, 0], ["Gd", "4d", 0.3389, 0, 0.0313], ["Ga", "4c", 0.25, 0.25, 0.5215], ["Ga", "4d", 0.145, 0, 0.4798], ["Ga", "4e", 0, 0.3548, 0.5543], ["O", "2a", 0, 0, 0.3157], ["O", "2b", 0, 0.5, 0.728], ["O", "4d", 0.1487, 0, 0.8252], ["O", "4e", 0, 0.3683, 0.2084], ["O", "8f", 0.1249, 0.2859, 0.7343], ["O", "8f", 0.2233, 0.1227, 0.3047]], "relaxed_in": "r²SCAN", "starting_structure": "a guess, made by putting other elements into another crystal's structure, and relaxing or resizing it with learned potentials"}, "ground_state": {"method": "r²SCAN", "program": "dft", "energy_above_hull_meV_per_atom": 44, "magnetic_order": "antiferromagnetic", "kind_of_order_is_decided_in_this_method": false}, "notes_on_the_results": {"notes": ["By Löwdin's projections, Ga1's p orbital along the axis of Vzz holds 0.43 electrons, and the two across it 0.44 each on average; Ga2's p orbital along the axis of Vzz holds 0.47 electrons, and the two across it 0.44 each on average; Ga3's p orbital along the axis of Vzz holds 0.47 electrons, and the two across it 0.43 each on average. These counts move charge from anions to cations, so they compare only between sites with like neighbours, and to about 0.03 electron. In our tests an imbalance of under 0.2 electron followed the gradient poorly.", "Where the asymmetry is near 1, Vzz's sign and axis say little.", "The remaining notes are on the crystal's structure and ground state.", "The magnetic order is undecided, since the lowest states are too close to rank with confidence.", "The gap depends on the order: in r²SCAN and on the same k-points, another state, with a net moment of 7.0 μB per formula unit, has a gap that is 0.06 eV narrower."]}, "run_times": {"this_property": ["r²SCAN single point with electric field gradients (24 atoms, 128 k-points, spin-polarised): 2.6 min on 16 vCPUs (Intel Xeon).", "r²SCAN single point (24 atoms, 128 k-points, spin-polarised): 1.8 min on 16 vCPUs (Intel Xeon).", "Together these used 71 vCPU-minutes."]}}